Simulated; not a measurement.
{"formula": "KSb2", "space_group": "C2/m", "property": "effective masses", "method": {"name": "r²SCAN+rVV10 without spin–orbit coupling or phonons, as the bare bands' conductivity masses, averaged over each edge's carriers at 300 K", "program": "The DFT code and BoltzTraP2 26.3.1", "known_error": "In our tests against HSE06 with spin–orbit coupling, r²SCAN's mean masses were 8% off for the electrons of 12 semiconductors and 13% off for the holes of nine, which were mostly too light."}, "notes": ["A carrier's mass is the harmonic mean over directions.", "The distance to the next band is the least at one k-point, among the states within 0.1 eV of the edge.", "Spin–orbit coupling on its heavy atoms can change the masses markedly.", "Coordinates of k are in the reciprocal axes of the conventional cell."], "caution": "The crystal's structure or ground state is in some doubt; see the notes after the results.", "values": {"electron_mass_mₑ": 0.18, "electron_masses_by_direction_mₑ": {"along b": 0.083, "at 2° from the normal to the bc plane": 0.29, "at 2° from c": 1.2}, "electron_density_of_states_mass_mₑ": 0.29, "effective_density_of_conduction_states_at_300_K_per_cm3": 4e+18, "conduction_bottom_at": "zone-boundary point k = (1, 0, 0)", "distance_to_the_next_conduction_band_eV": 0.72, "hole_mass_mₑ": 0.55, "hole_masses_by_direction_mₑ": {"along b": 0.32, "at 15° from a": 0.6, "at 15° from the normal to the ab plane": 1.5}, "hole_density_of_states_mass_mₑ": 2.6, "effective_density_of_valence_states_at_300_K_per_cm3": 1e+20, "valence_top_at": "near k = (0.44, 0.11, 0.4)", "distance_to_the_next_valence_band_eV": 0.37}, "structure": {"cell": {"a": 14.058, "b": 4.257, "c": 7.056, "beta": 95}, "sites": [["K", "4i", 0.1325, 0, 0.1277], ["Sb", "4i", 0.1864, 0, 0.6307], ["Sb", "4i", 0.4471, 0, 0.3163]], "relaxed_in": "r²SCAN+rVV10", "starting_structure": "a calculated one from the Materials Project"}, "ground_state": {"method": "r²SCAN+rVV10", "program": "dft", "energy_above_hull_meV_per_atom": 0, "magnetic_order": "none"}, "notes_on_the_results": {"notes": ["The remaining notes are on the crystal's structure and ground state.", "Only estimates put some other structures of this formula higher, so one may still be lower. They rest partly on a stored DFT result in the DFT code's r²SCAN, shifted by a fit to the scale of the DFT code's r²SCAN+rVV10, and partly on a structure that a learned potential relaxed, and DFT didn't.", "In r²SCAN+rVV10, a gap as narrow as this crystal's is often half the real one, or less."]}, "run_times": {"this_property": ["r²SCAN+rVV10 single point with band energies, 5 runs (6 atoms, 120 k-points): from 9 s (bands at 80 k-points) to 10 s (bands at 320 k-points) on 16 vCPUs (AMD EPYC), summing to 47 s.", "r²SCAN+rVV10 single point with band energies (6 atoms, 120 k-points, bands at 1 k-point): 13 s on 4 vCPUs (AMD EPYC).", "BoltzTraP2, band interpolation and Boltzmann transport (6 atoms, 3 bands, 565 irreducible k-points): 6 s on 4 vCPUs (AMD EPYC).", "Together these used 14 vCPU-minutes."]}}